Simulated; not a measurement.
{"material": "CuAu(101) on Pb-ended PbTiO₃(100) (tetragonal perovskite structure)", "family": "metal films on oxides and halides", "design": {"metal": "CuAu(101)", "substrate": "PbTiO3(100):Pb"}, "interface": "CuAu(101) on Pb-ended PbTiO₃(100) (tetragonal perovskite structure)", "metal_structure": "L1₀", "model": "A clean film on a clean face, at 0 K. It is strained to a common cell with at least six of its atoms to a layer, and never to a smaller one or a multiple of that, even where the two lattices match, so it usually meets the face at many different sites. The work of adhesion is the work to part them, or twice the metal's surface energy if that is less. The contact angle follows from it by the Young–Dupré equation.", "method": "r²SCAN+rVV10 with PAW at 450 eV, in the DFT code. The learned potential PET-MAD searched for the face's reconstruction and the film's placing, and DFT relaxed the lowest that it found, with the ceramic's lower half held and the film's outer layers rigid. There is no dipole correction. Each material's crystal and surface energy, and an insulator's band edges, were calculated once beforehand, and aren't among this design's timed runs.", "check_against_measurements": {"summary": "The work of adhesion was compared with published wetting, mostly read at second hand (Harding 1970, Ogino 1973, Li 1992, Gladkikh 2015, and others). Nearly all is of liquid drops, whose works were divided by 0.78, the median ratio of the liquids' measured tensions to the calculated surface energies. On 46 pairs, changes were 0.73 J/m² off, against 0.84 for predicting none, but changes of substrate alone were no better than predicting none, and Fe, Co and Ni on silica came out about 1 J/m² too low. So the least change is supported only for a change of metal. A single contact angle, fitted to all pairs, does better, at 0.60. Pairs that reacted in the laboratory were left out, though some are allowed here, such as Ti on MgO. The angle was not scored, and the height and the barrier are unchecked. Three pairs that were found later, on Y₂O₃ and BaTiO₃, were missed by 0.4 to 0.6 J/m², and leave those figures nearly as they are. Only 16 of the listed crystals were compared, so the rest are unchecked, as are films of Sb, Bi and compounds.", "properties": {"work of adhesion": {"bar": "missed, with an error in a change of 0.73 J/m² where at most 0.45 was allowed, and 73% of signs right where 80% were needed", "least_change_taken_as_resolved": "0.8 J/m²"}}, "failed": {"a work of adhesion's change between two substrates": "an error in a change of 0.68 J/m², against a bar of 0.45 and 0.60 for predicting no change"}}, "known_limit": "The work to part is the strained film's, while the metal's surface energy is the unstrained one. The contact angle, the cap on the work of adhesion and any interface energy therefore mix the two, and may be biased where the strain changes the film's area by over 5%, as it does in this cell. The size of that bias wasn't calculated.", "warnings": ["This face's ending names its highest atoms, or an ionic crystal's highest cation, which needn't make up its whole outer plane.", "There is no Hubbard U, and no spin unless the metal is a magnet, so electrons that pass to the oxide's cations are poorly described.", "There is no spin–orbit coupling, which weakens the bonds of metallic bismuth, and lowers the conduction edge of a compound of lead or bismuth.", "The film is perfectly ordered, and none of its elements is let gather at a face. Its contact angle is only formal."], "work_of_adhesion_J_per_m2": 0.73, "work_to_part_J_per_m2": 0.73, "work_to_part_before_sides_relax_J_per_m2": 0.91, "work_to_part_by_PET_MAD_J_per_m2": 0.38, "given_back_as_sides_relax_J_per_m2": {"film": 0.12, "ceramic": 0.06}, "contact_angle_degrees": 119, "metal_surface_energy_J_per_m2": 1.41, "ceramic_surface_energy_mean_of_both_faces_J_per_m2": 1.07, "first_layer_above_highest_ceramic_atom_angstrom": 2.58, "first_layer_to_nearest_ceramic_atom": {"Au–Ti": {"least_angstrom": 4.66, "mean_angstrom": 4.92, "film_atoms": 6, "film_atoms_near_the_least": 4, "near_means_within_angstrom": 0.35}, "Au–O": {"least_angstrom": 2.81, "mean_angstrom": 3.19, "film_atoms": 6, "film_atoms_near_the_least": 3, "near_means_within_angstrom": 0.35}, "Au–Pb": {"least_angstrom": 2.9, "mean_angstrom": 3.23, "film_atoms": 6, "film_atoms_near_the_least": 3, "near_means_within_angstrom": 0.35}, "Cu–Ti": {"least_angstrom": 3.91, "mean_angstrom": 4.83, "film_atoms": 6, "film_atoms_near_the_least": 1, "near_means_within_angstrom": 0.35}, "Cu–O": {"least_angstrom": 1.97, "mean_angstrom": 3.11, "film_atoms": 6, "film_atoms_near_the_least": 1, "near_means_within_angstrom": 0.35}, "Cu–Pb": {"least_angstrom": 2.99, "mean_angstrom": 3.22, "film_atoms": 6, "film_atoms_near_the_least": 4, "near_means_within_angstrom": 0.35}}, "in_the_top_angstrom_of_a_cell_of_the_bare_face": "1 Pb and 1 O", "area_angstrom2": 81.7, "film_principal_strains": [0.0625, -0.0076], "angle_as_laid_between_film_shortest_in_plane_bond_and_face_shortest_repeat_degrees": 31.9, "k_mesh": [3, 3, 1], "electron_barrier_with_HSE06_edges_eV": 1.6, "ceramic_HSE06_gap_on_its_mesh_eV": 2.93, "barrier_range_over_the_middle_atoms_eV": 0.19, "barrier_definition": "The bulk's HSE06 conduction edge, lined up on the electrostatic potential at the slab's middle atoms, less the slab's r²SCAN+rVV10 Fermi level. The range is the span of those atoms' line-ups. That span is between single sites of a thin, relaxed slab, and isn't the mean's error. In 173 test designs the innermost atoms alone moved the mean by at most about 0.25 eV.", "bulk_HSE06_and_r2SCAN_edges_seconds_on_16_CPUs": 9, "crystals": ["PbTiO₃ is indexed in P4mm, with a = 3.874 Å, c = 4.215 Å, as DFT relaxed it. It started from the Crystallography Open Database's entry 2107521, which PET-MAD relaxed first.", "CuAu is indexed in P4/mmm, with a = 2.845 Å, c = 3.533 Å, as DFT relaxed it. It started from the Crystallography Open Database's entry 9004223, which PET-MAD relaxed first."], "structure_relaxed_by_PET_MAD": {"cell_angstrom": [[-7.749, 4.215, 0.0], [-3.874, -8.43, 0.0], [0.0, 0.0, 30.11]], "elements": ["Ti", "Ti", "Ti", "Ti", "Ti", "O", "O", "O", "O", "O", "O", "O", "O", "O", "O", "Pb", "Pb", "Pb", "Pb", "Pb", "O", "O", "O", "O", "O", "Ti", "Ti", "Ti", "Ti", "Ti", "O", "O", "O", "O", "O", "O", "O", "O", "O", "O", "Pb", "Pb", "Pb", "Pb", "Pb", "O", "O", "O", "O", "O", "Ti", "Ti", "Ti", "Ti", "Ti", "O", "O", "O", "O", "O", "O", "O", "O", "O", "O", "Pb", "Pb", "Pb", "Pb", "Pb", "O", "O", "O", "O", "O", "Cu", "Cu", "Cu", "Cu", "Cu", "Cu", "Au", "Au", "Au", "Au", "Au", "Au", "Cu", "Cu", "Cu", "Cu", "Cu", "Cu", "Au", "Au", "Au", "Au", "Au", "Au", "Cu", "Cu", "Cu", "Cu", "Cu", "Cu", "Au", "Au", "Au", "Au", "Au", "Au", "Cu", "Cu", "Cu", "Cu", "Cu", "Cu", "Au", "Au", "Au", "Au", "Au", "Au"], "positions_angstrom": [[-5.812, -2.273, 5.698], [-5.812, 1.942, 5.698], [-1.937, -2.273, 5.698], [-5.812, -6.488, 5.698], [-9.686, -2.273, 5.698], [-5.812, -0.522, 5.649], [-9.686, -4.737, 5.649], [-1.938, -0.522, 5.649], [-5.812, -4.737, 5.649], [-9.686, -0.522, 5.649], [-7.749, -2.593, 5.5], [-7.749, 1.622, 5.5], [-3.875, -2.593, 5.5], [-3.875, 1.622, 5.5], [-3.875, -6.808, 5.5], [-7.749, -4.272, 7.38], [-7.749, -0.057, 7.38], [-3.874, -4.272, 7.38], [-3.874, -0.057, 7.38], [-7.749, 4.158, 7.38], [-5.812, -2.581, 7.504], [-5.812, 1.634, 7.504], [-1.938, -2.581, 7.504], [-5.812, -6.796, 7.504], [-9.686, -2.581, 7.504], [-5.812, -2.249, 9.474], [-5.812, 1.966, 9.474], [-1.937, -2.249, 9.474], [-5.812, -6.464, 9.474], [-9.686, -2.249, 9.474], [-5.812, -0.485, 9.474], [-9.686, -4.7, 9.474], [-1.937, -0.485, 9.474], [-5.812, -4.7, 9.474], [-9.686, -0.485, 9.474], [-7.749, -2.609, 9.474], [-7.749, 1.606, 9.474], [-3.874, -2.609, 9.474], [-3.874, 1.606, 9.474], [-3.874, -6.824, 9.474], [-7.761, -4.168, 11.386], [-7.749, 0.043, 11.39], [-3.863, -4.164, 11.378], [-3.876, 0.025, 11.381], [-3.875, -8.393, 11.38], [-5.801, -2.597, 11.39], [-5.822, 1.6, 11.388], [-1.935, -2.584, 11.414], [-5.816, -6.848, 11.38], [-9.688, -2.598, 11.383], [-5.819, -2.242, 13.388], [-5.801, 1.992, 13.382], [-1.928, -2.27, 13.446], [-5.817, -6.414, 13.357], [-9.692, -2.196, 13.379], [-5.831, -0.473, 13.396], [-9.684, -4.668, 13.376], [-1.915, -0.504, 13.448], [-5.81, -4.651, 13.323], [-9.683, -0.423, 13.389], [-7.766, -2.608, 13.344], [-7.744, 1.582, 13.392], [-3.859, -2.612, 13.404], [-3.867, 1.592, 13.321], [-3.88, -6.803, 13.319], [-7.827, -4.012, 15.305], [-7.638, 0.137, 15.293], [-3.951, -4.137, 15.233], [-3.827, 0.204, 15.287], [-3.892, -8.247, 15.248], [-5.85, -2.683, 15.228], [-5.778, 1.594, 15.227], [-1.891, -2.653, 15.394], [-5.813, -6.777, 15.216], [-9.714, -2.588, 15.229], [-13.876, -1.378, 18.055], [-15.852, -5.547, 18.058], [-11.256, -2.807, 18.116], [-13.558, -6.625, 17.381], [-8.73, -4.244, 18.116], [-10.603, -8.492, 18.109], [-13.546, -4.044, 18.063], [-15.442, -8.368, 18.143], [-11.017, -5.595, 18.035], [-12.905, -9.82, 18.007], [-16.167, -2.707, 18.051], [-18.061, -6.979, 18.018], [-14.676, -3.143, 20.231], [-16.617, -7.337, 20.234], [-12.084, -4.565, 20.218], [-13.976, -8.835, 20.242], [-9.522, -5.95, 20.224], [-11.429, -10.16, 20.186], [-12.403, -1.746, 20.241], [-14.287, -6.06, 20.102], [-9.802, -3.157, 20.261], [-11.781, -7.369, 20.172], [-14.968, -0.338, 20.239], [-16.896, -4.548, 20.264], [-13.496, -0.704, 22.394], [-15.434, -4.92, 22.394], [-10.913, -2.11, 22.394], [-12.851, -6.324, 22.394], [-8.33, -3.514, 22.394], [-10.268, -7.73, 22.394], [-13.173, -3.514, 22.394], [-15.111, -7.73, 22.394], [-10.59, -4.92, 22.394], [-12.528, -9.134, 22.394], [-15.756, -2.11, 22.394], [-17.694, -6.324, 22.394], [-14.258, -2.363, 24.61], [-16.196, -6.578, 24.61], [-11.676, -3.768, 24.61], [-13.613, -7.983, 24.61], [-9.093, -5.173, 24.61], [-11.03, -9.388, 24.61], [-11.998, -0.958, 24.61], [-13.936, -5.173, 24.61], [-9.416, -2.363, 24.61], [-11.353, -6.578, 24.61], [-14.581, 0.447, 24.61], [-16.518, -3.768, 24.61]]}, "structure_relaxed_by_DFT": {"cell_angstrom": [[-7.749, 4.215, 0.0], [-3.874, -8.43, 0.0], [0.0, 0.0, 30.11]], "elements": ["Ti", "Ti", "Ti", "Ti", "Ti", "O", "O", "O", "O", "O", "O", "O", "O", "O", "O", "Pb", "Pb", "Pb", "Pb", "Pb", "O", "O", "O", "O", "O", "Ti", "Ti", "Ti", "Ti", "Ti", "O", "O", "O", "O", "O", "O", "O", "O", "O", "O", "Pb", "Pb", "Pb", "Pb", "Pb", "O", "O", "O", "O", "O", "Ti", "Ti", "Ti", "Ti", "Ti", "O", "O", "O", "O", "O", "O", "O", "O", "O", "O", "Pb", "Pb", "Pb", "Pb", "Pb", "O", "O", "O", "O", "O", "Cu", "Cu", "Cu", "Cu", "Cu", "Cu", "Au", "Au", "Au", "Au", "Au", "Au", "Cu", "Cu", "Cu", "Cu", "Cu", "Cu", "Au", "Au", "Au", "Au", "Au", "Au", "Cu", "Cu", "Cu", "Cu", "Cu", "Cu", "Au", "Au", "Au", "Au", "Au", "Au", "Cu", "Cu", "Cu", "Cu", "Cu", "Cu", "Au", "Au", "Au", "Au", "Au", "Au"], "positions_angstrom": [[-5.812, -2.273, 5.698], [-5.812, 1.942, 5.698], [-1.937, -2.273, 5.698], [-5.812, -6.488, 5.698], [-9.686, -2.273, 5.698], [-5.812, -0.522, 5.649], [-9.686, -4.737, 5.649], [-1.938, -0.522, 5.649], [-5.812, -4.737, 5.649], [-9.686, -0.522, 5.649], [-7.749, -2.593, 5.5], [-7.749, 1.622, 5.5], [-3.875, -2.593, 5.5], [-3.875, 1.622, 5.5], [-3.875, -6.808, 5.5], [-7.749, -4.272, 7.38], [-7.749, -0.057, 7.38], [-3.874, -4.272, 7.38], [-3.874, -0.057, 7.38], [-7.749, 4.158, 7.38], [-5.812, -2.581, 7.504], [-5.812, 1.634, 7.504], [-1.938, -2.581, 7.504], [-5.812, -6.796, 7.504], [-9.686, -2.581, 7.504], [-5.812, -2.249, 9.474], [-5.812, 1.966, 9.474], [-1.937, -2.249, 9.474], [-5.812, -6.464, 9.474], [-9.686, -2.249, 9.474], [-5.812, -0.485, 9.474], [-9.686, -4.7, 9.474], [-1.937, -0.485, 9.474], [-5.812, -4.7, 9.474], [-9.686, -0.485, 9.474], [-7.749, -2.609, 9.474], [-7.749, 1.606, 9.474], [-3.874, -2.609, 9.474], [-3.874, 1.606, 9.474], [-3.874, -6.824, 9.474], [-7.761, -4.18, 11.356], [-7.751, 0.031, 11.363], [-3.872, -4.178, 11.351], [-3.875, 0.019, 11.356], [-3.872, -8.4, 11.359], [-5.798, -2.601, 11.387], [-5.824, 1.6, 11.383], [-1.938, -2.587, 11.413], [-5.814, -6.841, 11.378], [-9.688, -2.594, 11.382], [-5.827, -2.25, 13.371], [-5.809, 1.976, 13.361], [-1.936, -2.274, 13.414], [-5.819, -6.434, 13.349], [-9.694, -2.208, 13.368], [-5.838, -0.472, 13.375], [-9.696, -4.675, 13.358], [-1.926, -0.503, 13.41], [-5.807, -4.659, 13.329], [-9.68, -0.428, 13.396], [-7.766, -2.608, 13.316], [-7.754, 1.59, 13.364], [-3.865, -2.607, 13.381], [-3.872, 1.601, 13.303], [-3.88, -6.798, 13.302], [-7.824, -4.062, 15.218], [-7.658, 0.125, 15.233], [-3.972, -4.148, 15.174], [-3.846, 0.177, 15.226], [-3.885, -8.28, 15.191], [-5.854, -2.68, 15.212], [-5.786, 1.578, 15.203], [-1.896, -2.646, 15.374], [-5.812, -6.799, 15.206], [-9.706, -2.621, 15.216], [-13.913, -1.447, 17.968], [-15.92, -5.621, 18.01], [-11.304, -2.878, 18.062], [-13.609, -6.631, 17.324], [-8.756, -4.348, 18.053], [-10.626, -8.626, 18.06], [-13.602, -4.102, 18.039], [-15.46, -8.404, 18.073], [-11.066, -5.62, 17.978], [-12.927, -9.915, 17.947], [-16.212, -2.797, 18.012], [-18.099, -7.08, 17.946], [-14.684, -3.154, 20.17], [-16.628, -7.346, 20.144], [-12.099, -4.607, 20.158], [-13.974, -8.885, 20.153], [-9.534, -5.954, 20.14], [-11.421, -10.183, 20.104], [-12.415, -1.766, 20.138], [-14.278, -6.135, 19.985], [-9.805, -3.172, 20.164], [-11.768, -7.405, 20.082], [-14.97, -0.348, 20.147], [-16.892, -4.549, 20.186], [-13.466, -0.662, 22.279], [-15.403, -4.877, 22.279], [-10.883, -2.067, 22.279], [-12.82, -6.282, 22.279], [-8.3, -3.472, 22.279], [-10.237, -7.687, 22.279], [-13.143, -3.472, 22.279], [-15.08, -7.687, 22.279], [-10.56, -4.877, 22.279], [-12.497, -9.092, 22.279], [-15.726, -2.067, 22.279], [-17.663, -6.282, 22.279], [-14.228, -2.32, 24.495], [-16.165, -6.536, 24.495], [-11.645, -3.726, 24.495], [-13.582, -7.94, 24.495], [-9.062, -5.13, 24.495], [-10.999, -9.346, 24.495], [-11.968, -0.916, 24.495], [-13.905, -5.13, 24.495], [-9.385, -2.32, 24.495], [-11.322, -6.536, 24.495], [-14.55, 0.49, 24.495], [-16.488, -3.726, 24.495]]}, "run_times": ["search of a film's placings with PET-MAD (123 atoms): 147 s on 16 vCPUs (AMD EPYC).", "r²SCAN+rVV10 relaxation of a slab, 5 runs (48 to 123 atoms): 85 to 502 s each on 16 vCPUs (AMD EPYC).", "r²SCAN+rVV10 levels of a slab (123 atoms): 216 s on 16 vCPUs (AMD EPYC)."]}